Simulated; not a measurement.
{"formula": "NaAg2TcBr8", "space_group": "P2/m", "property": "altermagnetism and spin splitting", "method": {"name": "r²SCAN+rVV10", "program": "dft", "known_error": "Its classing of a given order agreed with a second analysis for all 137 antiferromagnets in our tests, so it is as sure as the calculated order and structure."}, "notes": ["These values belong to the calculated collinear order, which may well not be the real one, and another order would have others.", "In the calculated order, spins are opposed in all of the Tc–Tc pairs at 6.59 Å and in none at 6.86 Å. The real crystal's pattern can be another.", "The remaining notes are on the crystal's structure and ground state.", "Without a U, r²SCAN+rVV10 can turn an insulating oxide or halide with moments into a metal.", "r²SCAN+rVV10 can give a metal moments that are too large, or that the real one lacks, and can choose the wrong order."], "structure": {"cell": {"a": 6.857, "b": 7.956, "c": 6.59, "beta": 114.29}, "sites": [["Na", "1a", 0, 0, 0], ["Ag", "2j", 0.5, 0.2279, 0], ["Tc", "1b", 0, 0.5, 0], ["Br", "2m", 0.2436, 0, 0.7277], ["Br", "2n", 0.2301, 0.5, 0.781], ["Br", "4o", 0.237, 0.2812, 0.2596]], "relaxed_in": "r²SCAN+rVV10", "starting_structure": "a calculated one from the Alexandria database"}, "values": {"is_altermagnet": false, "largest_spin_moment_within_a_sphere_μB": 2.13}, "ground_state": {"method": "r²SCAN+rVV10", "program": "dft", "energy_above_hull_meV_per_atom": 11, "magnetic_order": "antiferromagnetic"}, "notes_on_the_results": {"notes": ["It isn't an altermagnet, since a translation takes one spin's atoms to the other's, which makes the two spins' bands the same at every k-point. None of the orders that were searched is one.", "The remaining notes are on the crystal's structure and ground state.", "The ground state's Fermi level lies about 0.2 eV below a gap of about 0.7 eV, with 2 holes between them for every 24 atoms."]}}